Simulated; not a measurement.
{"formula": "YTiB4", "space_group": "P6/mmm", "property": "optical response and colour of a metal", "method": {"name": "r²SCAN", "program": "dft", "known_error": "In our tests on 21 metals, its reflectance near 633 nm missed the measured one by 4 percentage points in the median, but by 19 to 28 in copper, TiN and AuAl₂, and in an earlier test by 38 in VN."}, "notes": ["The spectrum is that of independent particles, without local fields or spin–orbit coupling. The free electrons' damping isn't calculated, but taken as 0.1 eV. The transitions between bands are smeared by 0.1 eV, and their lifetimes, which would smooth peaks and dips, are left out.", "A reflectance is a flat surface's at normal incidence, and the colour is that of its mirror reflection in daylight. They and ε are means over polarisations. The film is free-standing and has that mean ε, and the sunlight is AM1.5G. The sphere is far smaller than the wavelength, and a value for a range is a mean over photon energy.", "The lowest plasmon is taken as the first energy at which ε₁ rises through zero with an ε₂ under 2, or under 5 if that zero is sharp. The strongest peak of energy loss can lie far higher. Over 8 eV ε₁ often grazes zero, so the plasmon can be many eV wide, and another zero could have counted. Its energy hasn't been tested against measurement."], "structure": {"cell": {"a": 3.132, "c": 7.179}, "sites": [["Y", "1a", 0, 0, 0], ["Ti", "1b", 0, 0, 0.5], ["B", "4h", "1/3", "2/3", 0.2804]], "relaxed_in": "r²SCAN", "starting_structure": "a calculated one, made by putting other elements into a structure from the Materials Project or the Crystallography Open Database and relaxing it with the learned potential PET-OMat"}, "values": {"unscreened_plasma_energy_of_free_electrons_eV": 5.37, "least_unscreened_plasma_energy_over_polarisations_eV": 4.71, "polarisation_of_plasmon_and_onset": "across c", "lowest_plasmon_eV": 19.78, "interband_onset_eV": null, "reflectance_percent": {"450 nm": 45, "550 nm": 45, "633 nm": 43, "650 nm": 43}, "permittivity_at_633_nm": {"ε1": 6.8, "ε2": 14}, "interband_ε2": {"0.5 eV": 11, "0.75 eV": 2.7, "1 eV": 4.9, "1.25 eV": 9.5, "1.5 eV": 12, "2 eV": 14, "3 eV": 12, "5 eV": 9.6}, "colour_CIELAB": {"L*": 73, "a*": -3, "b*": 0, "C*": 3}, "sunlight_absorbed_by_an_opaque_piece_percent": 50, "daylight_through_a_10_nm_film_percent": 28, "width_of_hyperbolic_range_eV": 0.0, "absorption_of_a_small_sphere_in_water_um2_per_um3": {"400 to 700 nm": 14, "700 to 1350 nm": 9.0}, "mean_interband_ε2_from_800_to_2500_nm": 7.1}, "ground_state": {"method": "r²SCAN", "program": "dft", "energy_above_hull_meV_per_atom": 28, "magnetic_order": "none"}, "notes_on_the_results": {"notes": ["The free electrons' plasma energy is 5.37 eV (5.7 across c and 4.7 along c). The plasmon is given for light polarised across c, where the crystal conducts best. That polarisation's ε₁ first rises through zero at 1.19 eV, but with an ε₂ of 13 that is too damped to count as a plasmon. The lowest zero that is sharp, or has little loss, is the plasmon at 19.78 eV. By axis, the lowest plasmons are: none under 8 eV (a zero at 1.19 eV is too damped) across c and 1.11 eV along c.", "Up to 8 eV, the mean ε₂ of the transitions between bands has a local peak of 17 at 2.4 eV. For light polarised across c, the ε₂ of the transitions between bands is already over 1 at 0.3 eV, the lowest energy that is looked at, so no onset is given. A clear window, in which it stays under 1 just above the plasmon, is looked for only where the plasmon lies under 5 eV.", "At 633 nm, depending on the polarisation, it reflects 45% across c and 39% along c, a contrast of 6 points.", "Between 0.5 and 5 eV, a small sphere of it in water absorbs with its most prominent peak at 1.05 eV, where its cross-section for each volume is 15 μm² per μm³ and ε is −3.2 + 4.6i for the polarisation that absorbs most. By 5 eV that cross-section has risen further, to 46. The sphere's plasmon needs ε₁ near −3.5 and a small ε₂.", "From 3.50 eV to 3.94 eV, ε₁ is negative for one polarisation and positive for another, and that is the widest of several such stretches. But to count as hyperbolic it has to be larger in size than ε₂ in both, and no such range is 0.05 eV wide. Within that stretch it comes nearest at 3.57 eV, where ε is 1.5 + 11i across c and −2.1 + 16i along c."]}, "run_times": {"this_property": ["r²SCAN single point with independent-particle optics (6 atoms, 1,176 k-points, 50 bands, k·p interpolation between the k-points): 29 s on 4 vCPUs (AMD EPYC)."]}}